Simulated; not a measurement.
{"formula": "Li2SrCoO4", "space_group": "I-42m", "property": "band gap", "method": {"name": "HSE06, without phonons or spin–orbit coupling", "program": "dft", "known_error": "In our tests on 44 magnetic insulators of 3d metals, HSE06 missed the measured gap, mostly an edge of absorption, by 0.7 eV on average, and was usually too wide."}, "notes": ["Excitations within a partly filled d shell can absorb light far below this gap.", "Coordinates of k are in the reciprocal axes of the conventional cell.", "The remaining notes are on the crystal's structure and ground state.", "r²SCAN+U can choose the wrong magnetic order, or give one to a crystal that really has none."], "values": {"band_gap_eV": 2.9, "gap_type": "direct", "valence_top_at": "zone-boundary point k = (0, 0, 1)", "conduction_bottom_at": "zone-boundary point k = (0, 0, 1)", "least_direct_gap_eV": 2.9, "sizes_of_the_largest_moments_within_atomic_spheres_μB": {"Co": 3.11, "O": 0.36}}, "structure": {"cell": {"a": 5.287, "c": 6.725}, "sites": [["Li", "4d", 0, 0.5, 0.25], ["Sr", "2a", 0, 0, 0], ["Co", "2b", 0, 0, 0.5], ["O", "8i", 0.1958, 0.1958, 0.3442]], "relaxed_in": "r²SCAN+U (U = 2.3 eV on Co)", "starting_structure": "a calculated one from the Alexandria database"}, "ground_state": {"method": "r²SCAN+U", "program": "dft", "energy_above_hull_meV_per_atom": 38, "band_gap_eV": 1.76, "magnetic_order": "ferromagnetic"}, "notes_on_the_results": {"notes": ["Both edges belong to the minority spin."]}, "run_times": {"this_property": ["HSE06 single point with band energies (8 atoms, 75 k-points, bands at 4 k-points, spin-polarised): 19 s on 16 vCPUs (Intel Xeon)."]}}